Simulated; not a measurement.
{"formula": "Rb3NdHo2Te6", "space_group": "C2/m", "property": "refractive index and optical absorption", "method": {"name": "r²SCAN+rVV10 by independent particles, moved to HSE06's gap, without excitons, local fields, phonons or spin–orbit coupling", "program": "our DFT code", "known_error": "We have no test with 4f electrons held in the core, and in our tests on 54 other crystals with direct gaps over 1.2 eV, it missed the refractive index measured below the gap by 3% on average."}, "notes": ["If p, d or f levels of Te form a band edge, spin–orbit coupling mixes them, which can brighten a weak or forbidden transition, though not one that parity forbids. The 4f electrons of Nd and Ho are held in the core, so every transition from or to them is missing, and the real crystal can absorb light below these onsets.", "Spin–orbit coupling, which is left out, may lower the onsets.", "The onsets share the error of HSE06's gap. In our tests on six semiconductors with 4f electrons in the core, HSE06's gap was narrower than the measured one, mostly an edge of absorption, by 0.35 eV on average and by up to 0.6.", "Coordinates of k are in the reciprocal axes of the conventional cell.", "The remaining notes are on the crystal's structure and ground state.", "Nd and Ho are calculated as trivalent, with their 4f electrons held in the core, so those moments and levels are left out. Their PAW files are pslibrary's, regenerated with an added f projector that was set by agreement with VASP.", "The ground state leaves out spin–orbit coupling, which may narrow its gap.", "The gap in r²SCAN+rVV10 is typically 20 to 30% too narrow, by our tests."], "structure": {"cell": {"a": 7.811, "b": 13.529, "c": 8.831, "beta": 107.16}, "sites": [["Rb", "2a", 0, 0, 0], ["Rb", "4g", 0, 0.3363, 0], ["Nd", "2d", 0, 0.5, 0.5], ["Ho", "4h", 0, 0.1671, 0.5], ["Te", "4i", 0.2252, 0, 0.7022], ["Te", "8j", 0.239, 0.329, 0.7035]], "relaxed_in": "r²SCAN+rVV10", "starting_structure": "a calculated one from the Alexandria database"}, "values": {"refractive_index_at_long_wavelengths": 2.47, "electronic_permittivity": 6.12, "refractive_index_at_589_nm": 2.77, "refractive_index_at_589_nm_by_polarisation": {"perpendicular to the ab plane": 2.57, "along b": 2.86, "along a": 2.86}, "birefringence_at_long_wavelengths": 0.158, "birefringence_at_589_nm": 0.289, "abbe_number": null, "onset_of_direct_absorption_at_1_per_μm_eV": 2.81, "onset_above_band_gap_eV": 0.88, "onset_of_direct_absorption_at_10_per_μm_eV": 2.91, "direct_absorption_at_589_nm_per_μm": 0, "efficiency_of_an_ideal_solar_cell_0.5_μm_thick_by_direct_absorption_percent": 4.7}, "ground_state": {"method": "r²SCAN+rVV10", "program": "our DFT code", "energy_above_hull_meV_per_atom": 3, "magnetic_order_without_4f_moments": "none"}, "notes_on_the_results": {"notes": ["Every transition is moved up by 0.41 eV, which makes the least direct gap 2.57 eV, as in HSE06. The band gap in HSE06 is 1.93 eV, and without phonons nothing is absorbed between the two.", "The transition across r²SCAN+rVV10's least direct gap, at a point near k = (0, 0.89, 0), is forbidden or nearly so: its Kane energy 2|p|²/m is under 0.01 eV. The first transition at that point whose mean Kane energy is 1 eV or more lies 0.36 eV higher.", "The polarisations' onsets lie close together: their spread, from where one reaches 1 per μm to where all do, is 0.06 eV.", "Up to 10 eV, the mean ε₂, smoothed by 0.1 eV, has peaks of 11 at 3.2 eV, 8.9 at 5.3 eV and 8.2 at 6.4 eV.", "The mean index rises by 0.3714 from 656 to 486 nm, for an Abbe number of 4.8, which doesn't count, since the crystal absorbs at or near those wavelengths.", "Sunlight (AM1.5G) offers 16.2 mA/cm² above the band gap of 1.93 eV, of which a film 500 nm thick on a mirror, with no reflection at its front, absorbs 3.2 by direct transitions. With only the radiative loss of a perfect absorber with that gap, a film's efficiency would be 4.7%. With so indirect a gap a real film also absorbs with a phonon's help, as silicon does, and could be far more efficient."]}, "run_times": {"this_property": ["Our DFT code, HSE06 single point with band energies (12 atoms, 3×3×3 k-mesh, bands at 9 k-points): 5.9 min on 16 vCPUs (Intel Xeon).", "Our DFT code, r²SCAN+rVV10 single point with independent-particle optics (12 atoms, 36 k-points, 169 bands, k·p interpolation between the k-points): 3.1 min on 4 vCPUs (Intel Xeon).", "Our DFT code, r²SCAN+rVV10 single point with independent-particle optics (12 atoms, 36 k-points, 1 k-point for the optics, 41 empty bands): 87 s on 4 vCPUs (Intel Xeon).", "Together these used 1.9 vCPU-hours."]}}